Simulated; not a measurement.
{"title": "The residual resistivity of NiSi (MnP type) with Cu on sites of Ni, 6.2 for each 100 of all its sites, which is 12% of its Ni sites", "composition, at.%": {"Ni": 43.8, "Si": 50.0, "Cu": 6.2}, "the perfect crystal": "NiSi (MnP type), Pnma (62)", "series": ["The residual resistivity of NiSi (MnP type) with Cu on sites of Ni", "The residual resistivity of NiSi (MnP type) with defects, about 6 for each 100 of all the crystal's sites", "The residual resistivity of silicides with Cu on sites of the other element, about 6 for each 100 of all the crystal's sites"], "method": "The Kubo–Greenwood formula, summed by our own script on the levels and velocities of plane-wave PAW DFT in VASP 6.6.1, in r²SCAN, PBEsol and LDA, all on structures that PBEsol relaxed at 400 eV on 2×2×2 k-points. Each method has one self-consistent run on each cell, on 8 other inequivalent k-points, at 400 eV, with a Gaussian smearing of 0.1 eV and the PBE PAW datasets Si, Ni and Cu. These cells have no spin, since PBEsol, begun with parallel moments, had kept none over 0.15 μB by the end of its relaxation, though its iterations can lose weak ones. A periodic cell conducts perfectly by itself, so each one's conductivity, as a mean over directions, was summed with an added scattering rate η of 0.1 to 0.5 eV (a Lorentzian's half width), and fitted to 1/(ρ + aη) + cη. The result is the cells' mean ρ, and the extrapolation is our own. The atoms are at rest, so it leaves out phonons, as well as grain boundaries, surfaces, spin–orbit coupling and localisation beyond the cell.", "structures found by": "Three supercells of different shapes each had 96 Ni and 96 Si sites. In each, 12 random Ni atoms were replaced by Cu. Each cell was shaken and relaxed on the learned potential PET-MAD, and PBEsol then relaxed its atoms and its cell. The disorder is frozen in, and wasn't annealed. We didn't calculate whether the crystal would hold so much, or would hold it in this form, so a real film may instead have other defects, clusters or a second phase.", "our tests": "We compared about 680 of our results with about 3 defects for each 100 sites, in PBEsol, with the dilute limit by another method and program, which they needn't match exactly. In hosts with ample carriers, about 530 defects with no spin gave a median of 0.99 times that limit, with four fifths between 0.78 and 1.22 times, and all between 0.3 and 2.5. Another 70 weak scatterers, whose limit is under 5 µΩ·cm, gave 0.8 to 2.3 times, and 34 that were run with spin 0.2 to 1.9. In semimetals and other hosts with few carriers, 46 gave 0.1 to 3.3 times. That leaves out the cases that we call unresolved and ten whose guests lay in another place, and no larger amount was compared. The functionals share these errors, so their spread is no bound on them.", "lab check": "This method narrowly passed its lab check on crystals. r²SCAN (or PBEsol, for three with moments) was off by a factor of 1.32 on average, where our limit for passing is 1.35, against the measured residual resistivities of 21 crystals with 2 to 26% of vacancies or solutes. It gave 0.6 to 1.3 times the measured value, but 3.5 times for one nitride whose perfect crystal is unstable. It put in the right order all ten pairs that differ only in amount, and whose measured values differ by over 20%. None had interstitials or exchanged atoms, and none was of NiAl, TiN, Ru, Mo, Rh or Ir.", "doubts": ["The perfect crystal should give zero, but gives 0.92 µΩ·cm in r²SCAN, 0.95 µΩ·cm in PBEsol and 0.94 µΩ·cm in LDA, as the fit can take low transitions between a crystal's own bands for scattering. This value may be too high by about as much.", "Some of these results are doubtful; see the notes after them."], "the methods' range, as % of their mean": 1, "each element's rough share of the states at the Fermi level within the atoms' spheres, in r²SCAN, %": {"Ni": 73, "Si": 21, "Cu": 6}, "the first cell": {"vectors, Å": [[-0.001, 6.817, -11.015], [-10.178, -6.816, -5.508], [-10.175, 6.814, 5.505]], "atoms, Å": [["Si", -14.34, 0.84, -5.0], ["Si", -13.64, 2.54, -2.26], ["Si", -11.04, 2.54, -0.53], ["Si", -11.82, 0.85, -3.24], ["Si", -14.41, 0.8, 0.47], ["Si", -13.65, 9.37, -7.73], ["Si", -11.08, 9.37, -6.0], ["Si", -11.79, 7.64, -8.73], ["Si", -14.34, 4.25, -10.53], ["Si", -13.59, 5.99, -7.79], ["Si", -11.11, 5.95, -6.07], ["Si", -11.83, 4.26, -8.77], ["Si", -14.33, 4.26, -4.97], ["Si", -13.62, 5.94, -2.3], ["Si", -11.07, 5.91, -0.52], ["Si", -11.85, 4.2, -3.23], ["Si", -14.4, 4.31, 0.47], ["Si", -3.47, -0.89, -2.28], ["Si", -11.05, 12.72, -5.98], ["Si", -11.83, 4.22, 2.31], ["Si", -14.34, 7.68, -5.01], ["Si", -3.48, 2.6, -7.8], ["Si", -11.07, 9.43, -0.53], ["Si", -11.85, 7.71, -3.29], ["Si", -9.3, -2.49, -5.03], ["Si", -8.54, -0.85, -2.26], ["Si", -6.0, 5.96, -11.51], ["Si", -6.72, -2.53, -3.21], ["Si", -9.28, 0.86, -10.53], ["Si", -8.54, 2.55, -7.78], ["Si", -5.99, 2.56, -6.01], ["Si", -6.73, 0.86, -8.74], ["Si", -9.27, 0.86, -5.02], ["Si", -8.56, 2.52, -2.31], ["Si", -5.96, 2.5, -0.51], ["Si", -6.73, 0.85, -3.24], ["Si", -9.27, 0.84, 0.49], ["Si", -8.52, 9.36, -7.78], ["Si", -5.99, 9.36, -6.0], ["Si", -6.76, 7.61, -8.74], ["Si", -9.27, 4.25, -10.53], ["Si", -8.54, 5.95, -7.78], ["Si", -5.99, 5.97, -6.0], ["Si", -6.73, 4.26, -8.76], ["Si", -9.26, 4.22, -5.07], ["Si", -8.51, 5.99, -2.27], ["Si", -5.96, 6.01, -0.48], ["Si", -6.71, 4.27, -3.3], ["Si", -9.29, 4.22, 0.5], ["Si", -8.52, 5.95, 3.26], ["Si", -16.14, 5.9, -11.49], ["Si", -6.76, 4.29, 2.28], ["Si", -9.26, 7.69, -5.05], ["Si", -8.55, 9.34, -2.31], ["Si", -16.14, 2.49, -5.94], ["Si", -6.71, 7.67, -3.27], ["Si", -9.25, 7.68, 0.41], ["Si", -18.7, 2.59, -2.25], ["Si", -16.09, 2.6, -0.52], ["Si", -16.89, 0.84, -3.29], ["Si", -9.26, 11.06, -5.01], ["Si", -18.73, 6.0, -7.8], ["Si", -16.15, 6.04, -5.95], ["Si", -16.93, 4.26, -8.85], ["Si", -4.22, 0.86, -4.98], ["Si", -3.47, 2.6, -2.3], ["Si", -11.03, -4.2, -5.96], ["Si", -1.72, 0.86, -3.24], ["Si", -4.2, 0.82, 0.51], ["Si", -13.57, 2.56, -13.23], ["Si", -11.08, 2.56, -11.51], ["Si", -11.82, 0.86, -14.25], ["Si", -4.19, 4.27, -10.52], ["Si", -3.46, 5.97, -7.77], ["Si", -11.09, -0.85, -11.51], ["Si", -1.64, 4.26, -8.74], ["Si", -4.19, 4.27, -5.02], ["Si", -13.64, -0.85, -7.77], ["Si", -11.08, -0.84, -6.0], ["Si", -11.85, -2.5, -8.74], ["Si", -14.34, -2.53, -5.05], ["Si", -13.63, -0.86, -2.27], ["Si", -11.08, 5.97, -11.5], ["Si", -11.82, -2.55, -3.24], ["Si", -14.36, 0.85, -10.54], ["Si", -13.58, 2.52, -7.8], ["Si", -11.1, 2.55, -6.01], ["Si", -11.81, 0.85, -8.75], ["Si", -9.36, -5.99, -4.98], ["Si", -8.56, 2.57, -13.22], ["Si", -6.0, 2.55, -11.5], ["Si", -16.87, 7.64, -8.72], ["Si", -9.29, -2.52, -10.51], ["Si", -8.54, -0.84, -7.77], ["Si", -6.01, -0.83, -6.0], ["Si", -16.91, 4.27, -3.24], ["Ni", -15.24, 0.83, -1.73], ["Ni", -12.78, 2.53, -4.49], ["Ni", -10.24, 2.57, -3.8], ["Ni", -12.69, 0.85, -1.03], ["Ni", -15.2, 7.66, -7.23], ["Ni", -10.23, 2.54, 1.72], ["Ni", -12.66, 7.68, -6.53], ["Ni", -12.77, 5.98, -9.99], ["Ni", -10.22, 5.95, -9.29], ["Ni", -12.7, 4.25, -6.55], ["Ni", -15.21, 4.29, -1.74], ["Ni", -12.74, 5.96, -4.48], ["Ni", -12.68, 4.25, -1.03], ["Ni", -5.04, 4.25, -12.73], ["Ni", -12.75, 5.93, 1.04], ["Ni", -12.67, 11.09, -6.53], ["Ni", -5.02, 0.85, -7.23], ["Ni", -12.78, 9.4, -4.49], ["Ni", -10.23, 9.36, -3.79], ["Ni", -10.13, 4.27, -12.74], ["Ni", -7.68, -0.86, -4.47], ["Ni", -5.15, -0.84, -3.78], ["Ni", -7.58, 4.26, -12.04], ["Ni", -10.12, 0.85, -7.23], ["Ni", -7.69, 2.55, -9.99], ["Ni", -5.15, 2.56, -9.3], ["Ni", -7.59, 0.86, -6.54], ["Ni", -10.13, 0.83, -1.73], ["Ni", -7.67, 2.55, -4.49], ["Ni", -5.15, 2.57, -3.79], ["Ni", -7.59, 0.86, -1.03], ["Ni", -10.11, 7.67, -7.23], ["Ni", -7.65, 2.54, 1.04], ["Ni", -7.57, 7.65, -6.54], ["Ni", -10.13, 4.25, -7.25], ["Ni", -7.69, 5.95, -10.0], ["Ni", -5.15, 5.96, -9.29], ["Ni", -7.57, 4.26, -6.55], ["Ni", -10.1, 4.24, -1.74], ["Ni", -7.71, 5.96, -4.49], ["Ni", -5.13, 5.98, -3.79], ["Ni", -10.11, 11.05, -7.24], ["Ni", -7.7, 5.96, 1.02], ["Ni", -15.31, -0.87, -3.78], ["Ni", -7.58, 11.08, -6.53], ["Ni", -10.17, 7.66, -1.74], ["Ni", -7.68, 9.35, -4.5], ["Ni", -15.3, 2.56, -9.3], ["Ni", -7.57, 7.68, -1.05], ["Ni", -10.14, 7.67, 3.81], ["Ni", -17.88, 2.57, -4.47], ["Ni", -15.32, 2.56, -3.77], ["Ni", -10.1, 11.09, -1.73], ["Ni", -17.86, 6.0, -10.0], ["Ni", -15.31, 5.93, -9.28], ["Ni", -5.02, 0.84, -1.73], ["Ni", -2.58, 2.58, -4.48], ["Ni", -5.04, 7.67, -7.24], ["Ni", -12.77, -4.26, -4.47], ["Ni", -10.21, -4.23, -3.78], ["Ni", -12.67, 0.84, -12.04], ["Ni", -5.05, 4.27, -7.23], ["Ni", -2.59, 5.96, -9.98], ["Ni", -10.25, -0.88, -14.79], ["Ni", -2.51, 4.27, -6.54], ["Ni", -5.07, 4.27, -1.72], ["Ni", -12.78, -0.84, -10.0], ["Ni", -10.23, -0.84, -9.29], ["Ni", -12.66, -2.56, -6.54], ["Ni", -15.21, 4.23, -12.75], ["Ni", -12.77, -0.85, -4.48], ["Ni", -10.23, -0.83, -3.78], ["Ni", -12.66, 4.28, -12.04], ["Ni", -15.2, 0.87, -7.24], ["Ni", -12.77, 2.54, -10.0], ["Ni", -10.23, 2.56, -9.3], ["Ni", -12.67, 0.84, -6.54], ["Ni", -10.14, 0.86, -12.75], ["Ni", -15.31, 2.55, 1.71], ["Ni", -7.59, 0.85, -12.05], ["Ni", -10.13, -2.53, -7.24], ["Ni", -7.68, -0.84, -9.98], ["Ni", -15.32, 5.98, -3.78], ["Ni", -7.58, -2.55, -6.53], ["Cu", -12.8, 2.53, 0.98], ["Cu", -15.22, 4.25, -7.25], ["Cu", -10.25, 5.94, -3.77], ["Cu", -10.25, 6.0, 1.75], ["Cu", -12.67, 7.67, -0.99], ["Cu", -5.15, 2.56, 1.78], ["Cu", -7.55, 4.24, -1.0], ["Cu", -17.74, 0.86, -0.98], ["Cu", -17.72, 4.26, -6.52], ["Cu", -10.26, -4.28, -9.25], ["Cu", -2.46, 0.87, -0.98], ["Cu", -7.69, -4.25, -4.51]]}, "notes_on_the_results": {"doubts": ["In r²SCAN, PBEsol and LDA a higher range of η moves the value by over 20%."]}, "run_times": ["relaxations with the learned potential PET-MAD, and not DFT, 4 runs (192 atoms): 28 to 37 s each on 4 vCPUs (AMD EPYC, Intel Xeon).", "PBEsol test for moments, in VASP, 4 runs (192 atoms): 892 to 1,762 s each on 32 vCPUs (AMD EPYC, Intel Xeon).", "PBEsol relaxation, in VASP, 4 runs (192 atoms): 1,299 to 2,548 s each on 32 vCPUs (AMD EPYC, Intel Xeon).", "r²SCAN single point with optical matrix elements, in VASP, 6 runs (192 atoms): 1,381 to 2,910 s each on 32 vCPUs (AMD EPYC, Intel Xeon).", "PBEsol single point with optical matrix elements, in VASP, 6 runs (192 atoms): 1,241 to 1,924 s each on 32 vCPUs (AMD EPYC).", "LDA single point with optical matrix elements, in VASP, 6 runs (192 atoms): 884 to 1,962 s each on 32 vCPUs (AMD EPYC, Intel Xeon)."]}